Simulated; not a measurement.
{"formula": "CsOsNbO6", "space_group": "Imma", "property": "relaxed structure and formation energy", "method": {"name": "r²SCAN", "program": "dft", "known_error": "On oxides and halides in our tests, it missed measured formation enthalpies by 0.07 eV per atom and volumes by 1% on average. Its competing phases and elements may have used any of our builds. Put on one zero, their energies agreed within 0.13 meV per atom in nine of ten, but about one magnetic run in fifty ended in another state."}, "notes": ["A learned potential took the relaxation's first steps, and DFT finished it. No distortion of lower symmetry was looked for, except any that an order of spins or orbitals brings, so the crystal may be unstable against one.", "The values with spin–orbit coupling rest on a further run, with no atom moved and the spins started along c. All the others leave it out.", "The hull is built from a list of measured and predicted phases of these elements, in the same method. Most of those were relaxed by a learned potential and then loosely by DFT, which in a few left the potential's cell as it was.", "In our tests the cohesive energies of 22 transition metals missed by 0.4 eV per atom on average, and a compound carries its elements' errors in proportion.", "The states at the Fermi level are averaged over about 0.1 eV.", "A label such as O1 counts that element's sites, in the structure's order.", "The formation energy is relative to bcc Cs, hcp Os, bcc Nb and O₂ molecules.", "Our list of phases has no other structure of this formula, so none was compared.", "Without a U, r²SCAN can turn an insulating oxide or halide with moments into a metal.", "The magnetic orders were compared without spin–orbit coupling, which is strong on Os, and can change which is lowest.", "r²SCAN can give a metal moments that are too large, or that the real one lacks, and can choose the wrong order."], "caution": "Some of these results are doubtful; see the notes after them.", "structure": {"cell": {"a": 7.227, "b": 7.393, "c": 10.363}, "sites": [["Cs", "4e", 0, 0.25, 0.625], ["Os", "4c", 0.25, 0.25, 0.25], ["Nb", "4a", 0, 0, 0], ["O", "4e", 0, 0.25, 0.3119], ["O", "4e", 0, 0.25, 0.9362], ["O", "16j", 0.1921, 0.0693, 0.127]], "relaxed_in": "r²SCAN", "before_relaxation": {"source": "a calculated one from the Alexandria database", "space_group": "Imma", "cell": {"a": 7.293, "b": 7.514, "c": 10.486}, "sites": [["Cs", "4e", 0, 0.25, 0.6191], ["Os", "4c", 0.25, 0.25, 0.25], ["Nb", "4a", 0, 0, 0], ["O", "4e", 0, 0.25, 0.2959], ["O", "4e", 0, 0.25, 0.9361], ["O", "16j", 0.1996, 0.0699, 0.1236]]}}, "values": {"formation_energy_eV_per_atom": -2.027, "energy_above_hull_meV_per_atom": 15, "cohesive_energy_eV_per_atom": 5.61, "band_gap_eV": 0.0, "states_at_fermi_level_per_eV_per_atom": 0.49, "unenhanced_sommerfeld_coefficient_mJ_per_K2_per_mol_of_atoms": 1.16, "density_g_per_cm3": 6.14, "volume_Å3_per_atom": 15.38, "magnetic_order": "ferromagnetic", "kind_of_order_is_decided_in_this_method": false, "net_moment_μB_per_formula_unit": 2.0, "formation_energy_with_spin_orbit_eV_per_atom": -2.032, "band_gap_with_spin_orbit_eV": 0.0, "states_at_fermi_level_with_spin_orbit_per_eV_per_atom": 0.51, "dimensions_of_bonding": 3, "is_polar": false, "nearest_neighbours_Å": {"Os–O": 1.89, "Nb–O": 1.96, "Cs–O": 3.23}, "neighbours": {"Cs": "18 O (6 at 3.23 to 3.24 and 12 at 3.67 to 3.76 Å)", "Os": "6 O (4 at 1.89 and 2 at 1.92 Å) [OsO₆ octahedron]", "Nb": "6 O (2 at 1.96 and 4 at 1.98 Å) [NbO₆ octahedron]", "O1": "2 Os at 1.92 Å (141° apart) and 1 Cs at 3.24 Å", "O2": "2 Nb at 1.96 Å (141° apart) and 3 Cs (1 at 3.23 and 2 at 3.67 Å)", "O3": "1 Os at 1.89 Å, 1 Nb at 1.98 Å (Os–O–Nb 142°) and 3 Cs (1 at 3.24, 1 at 3.68 and 1 at 3.76 Å)"}, "shortest_distances_of_other_pairs_Å": {"Os–Os": 3.61, "Os–Nb": 3.66, "Nb–Nb": 3.7}, "lowest_mixture_of_other_formulas": [{"formula": "Cs2Nb4O11", "space_group": "Pnna", "share_of_atoms": 0.472, "formation_energy_eV_per_atom": -2.846, "structure_is_from": "the Materials Project"}, {"formula": "CsOs2O6", "space_group": "Fd-3m", "share_of_atoms": 0.4, "formation_energy_eV_per_atom": -1.361, "structure_is_from": "the Materials Project"}, {"formula": "Cs2Os2O9", "space_group": "P1", "share_of_atoms": 0.072, "formation_energy_eV_per_atom": -1.338, "structure_is_from": "our own calculations"}, {"formula": "OsO4", "space_group": "C2/c", "share_of_atoms": 0.056, "formation_energy_eV_per_atom": -1.023, "structure_is_from": "the Materials Project"}], "energy_above_that_mixture_meV_per_atom": 15}, "notes_on_the_results": {"notes": ["Through its 6 O, Os shares corners with 2 Os (Os–O–Os 141°) and 4 Nb. Through its 6 O, Nb shares corners with 4 Os and 2 Nb (Nb–O–Nb 141°). That count leaves out Cs.", "The magnetic order is undecided, since the lowest states are too close to rank with confidence."]}, "run_times": {"relaxation_and_ground_state": ["The learned potential PET-MAD, first guess at the structure, which DFT may not use (18 atoms): 14 s on 4 vCPUs (AMD EPYC).", "r²SCAN single point, 2 runs (18 atoms): 19 s (5×5×5 k-mesh, light settings) and 28 s (45 k-points, spin-polarised) on 4 vCPUs (Intel Xeon).", "r²SCAN single point, 16 runs (spin-polarised): from 4 s (18 atoms, 5×5×5 k-mesh, light settings) to 99 s (36 atoms, 192 k-points) on 16 vCPUs, summing to 8.1 min.", "r²SCAN relaxation, 2 runs (spin-polarised): 35 s (18 atoms, 5×5×5 k-mesh, 8 steps) and 94 s (36 atoms, 72 k-points, 6 steps) on 16 vCPUs (Intel Xeon).", "r²SCAN single point with band energies, 3 runs (18 atoms, 384 k-points, spin-polarised): from 35 s (bands at 23 k-points) to 63 s (bands at 153 k-points) on 16 vCPUs (Intel Xeon), summing to 2.2 min.", "r²SCAN single point with density of states (18 atoms, 4×4×4 k-mesh, 8×8×8 k-mesh for the density of states, spin-polarised): 14 s on 16 vCPUs (Intel Xeon).", "r²SCAN+SOC single point with density of states (18 atoms, 4×4×4 k-mesh, 8×8×8 k-mesh for the density of states): 93 s on 16 vCPUs (Intel Xeon).", "Together these used 3.9 vCPU-hours."]}}